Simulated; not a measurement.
{"formula": "La3O4At", "space_group": "P4/mmm", "property": "refractive index and optical absorption", "method": {"name": "r²SCAN by independent particles, moved to HSE06's gap, without excitons, local fields, phonons or spin–orbit coupling", "program": "dft", "known_error": "In our tests on 54 crystals with direct gaps over 1.2 eV, it missed the refractive index measured below the gap by 3% on average, while Abbe numbers were about a quarter too high, and absorption near the edge was often only half the measured."}, "notes": ["If p, d or f levels of At form a band edge, spin–orbit coupling mixes them, which can brighten a weak or forbidden transition, though not one that parity forbids, and can shrink the spread between polarisations. r²SCAN misplaces the f levels of La, so the transitions from or to them are unreliable.", "The onsets share the error of HSE06's gap. We have no test against measurement on compounds of Po or At, and in our tests on 56 of Tl, Pb or Bi, HSE06 without spin–orbit coupling missed the measured gap by 0.5 eV on average, and was usually too wide.", "The remaining notes are on the crystal's structure and ground state.", "Nearly all the compounds of At from which the hull is built are copies of like elements' compounds, so a missing competing phase is likelier than usual.", "Spin–orbit coupling, left out unless a result names it, is strong in At. In our r²SCAN tests it raised four astatides' formation energies by 0.2 eV per At atom, lowered KAtF₄'s by as much, and narrowed the astatides' gaps by up to 0.9 eV.", "The gap in r²SCAN is typically 20 to 30% too narrow, by our tests.", "With spin–orbit coupling a gap in r²SCAN is usually too narrow, so it needn't be nearer the real one than the gap without."], "caution": "Some of these results are doubtful; see the notes after them.", "values": {"refractive_index_at_long_wavelengths": 2.12, "electronic_permittivity": 4.49, "refractive_index_at_589_nm": 2.18, "refractive_index_at_589_nm_by_polarisation": {"across c": 2.22, "along c": 2.1}, "birefringence_at_long_wavelengths": 0.112, "birefringence_at_589_nm": 0.13, "abbe_number": 24, "onset_of_direct_absorption_at_1_per_μm_eV": 4.17, "onset_above_band_gap_eV": 0.33, "onset_of_direct_absorption_at_10_per_μm_eV": 4.97, "direct_absorption_at_589_nm_per_μm": 0, "efficiency_of_an_ideal_solar_cell_0.5_μm_thick_by_direct_absorption_percent": 0.0}, "structure": {"cell": {"a": 4.161, "c": 9.948}, "sites": [["La", "1a", 0, 0, 0], ["La", "2h", 0.5, 0.5, 0.2487], ["O", "4i", 0, 0.5, 0.1481], ["At", "1b", 0, 0, 0.5]], "relaxed_in": "r²SCAN", "starting_structure": "a guess, made by putting other elements into another crystal's structure, with its cell estimated from like compounds, by learned potentials and a fit to DFT's volumes"}, "ground_state": {"method": "r²SCAN", "program": "dft", "energy_above_hull_meV_per_atom": 0, "magnetic_order": "none"}, "notes_on_the_results": {"notes": ["Every transition is moved up by 0.59 eV, which makes the least direct gap 3.93 eV, as in HSE06. The band gap in HSE06 is 3.84 eV, and without phonons nothing is absorbed between the two.", "The transition across r²SCAN's least direct gap, at M, is forbidden or nearly so: its Kane energy 2|p|²/m is under 0.01 eV. The first transition at that point whose mean Kane energy is 1 eV or more lies 2.00 eV higher.", "Some polarisation reaches 1 per μm at 4.16 eV, and at 4.97 eV all of them do, a spread of 0.81 eV. By axis, it is first reached at 4.16 eV across c and 4.97 eV along c.", "Up to 11 eV, the mean ε₂, smoothed by 0.1 eV, has peaks of 8.6 at 6.4 eV and 6.8 at 9.7 eV.", "Spin–orbit coupling, which is left out, narrows the least direct gap by 0.81 eV, and may move the onsets by as much. A solar cell's efficiency could be far from this one."]}, "run_times": {"this_property": ["HSE06 single point with band energies (8 atoms, 36 k-points, bands at 5 k-points): 18 s on 16 vCPUs (Intel Xeon).", "r²SCAN single point with independent-particle optics, 2 runs (8 atoms, 100 k-points): 27 s (1 k-point for the optics, 52 empty bands) and 6.2 min (70 empty bands, k·p interpolation between the k-points) on 4 vCPUs (Intel Xeon).", "Together these used 31 vCPU-minutes."]}}